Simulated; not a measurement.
{"molecule": "Mo(N2)", "what": "The cross section and rate for the ionisation of (dinitrogen)molybdenum by electrons, with its polarisability, in the gas", "formula": "MoN2", "ligands": {"N2": "dinitrogen"}, "about": "Each species is calculated as one molecule in vacuum, in its lowest form found. Molecules are chosen to fill series, and some have never been made.", "note": "Mo(N2) has its N2 only loosely held, 4.0 Å from Mo at the nearest, with no true bond.", "series": ["The ions of M(N2), in the gas", "The ions of MoL (L neutral), in the gas", "The ions of Mo(CO)ₙ(N2), in the gas"], "method": {"structure": "The lowest form found of the neutral, a septet, from starts that the learned potential OrbMol-v2 proposed. It was relaxed in ωB97X-D3(BJ), in PySCF.", "cross_section": "The binary-encounter-Bethe (BEB) model of Kim and Rudd (Phys. Rev. A 50, 3954), a formula with no fitted constant, on the binding and kinetic energies of Hartree–Fock orbitals from PySCF 2.15.1. Those are in def2-TZVP. The level with the largest share (100%) of the orbital that ωB97X-D3(BJ)'s ion lacks is moved to ωB97M-V's vertical ionisation energy, as is any that lies above that, and the others keep Hartree–Fock's energies, which are often too deep. The rates depend strongly on those levels, so they're rougher than the peak. It's the total over all the ions that a collision gives, but leaves out excitation followed by autoionisation. Orbitals of like energies are listed together. Atoms beyond Ne have that basis uncontracted, and SBKJC core potentials, after Huo and Kim (Chem. Phys. Lett. 319, 576). Ionisation from those cores is left out.", "on_G₀W₀'s_levels": "The same sum, on ωB97X-D3(BJ)'s orbitals in that basis, with their binding energies from PySCF's G₀W₀ (density-fitted, by analytic continuation), and with no level moved. Each estimates a band of the photoelectron spectrum, without spin–orbit coupling, though beyond about 20 eV a real band often breaks up into satellites. Levels that DFT puts deeper than 40 eV only keep DFT's energies, and are marked so. A level's make-up is Löwdin's, in the free atoms' orbitals. Each spin has levels of its own, which only roughly stand for the ion's multiplets.", "dipole_and_polarisability": "ωB97M-V without its VV10 term, in PySCF, with all electrons in x2c-TZVPPall and diffuse functions. The polarisability is the electronic part alone, from the dipole in small static fields."}, "checks_against_measurements": ["On 1 measured peak cross section of a transition metal's compound, BEB on Hartree–Fock's levels is off by 0.30 Å² (2.0%), but that is too few to judge. BEB on G₀W₀'s levels is off by 9.7%.", "The rates, and the cross sections away from the peak, aren't checked.", "On 23 measured first photoelectron bands of transition metals' compounds (mostly closed shells), G₀W₀ is off by a mean of 0.25 eV (2.6%) and at most 0.7 eV, which passes the limit of 5% that was set beforehand. Their deeper levels aren't checked.", "On 16 measured polarisabilities (of hydrides, halides, three metallocenes and OsO4), ωB97M-V is off by a mean of 0.31 Å³ (3.6%), which passes the limit of 6% that was set beforehand, as do its trends. It had no case like this one, so this counts as unchecked."], "vertical_ionisation_energy_eV": {"ωB97M-V": 6.85, "PBE0-D3(BJ)": 7.14, "r²SCAN-D4": 7.43, "B2GP-PLYP-D3(BJ)": 6.92, "CCSD(T)": 7.04}, "Hartree–Fock_orbitals_[binding_eV,kinetic_eV,electrons]": [[6.4, 8.5, 1, "moved to the ionisation energy"], [9.4, 50.6, 5], [16.8, 44.3, 4], [17.3, 55.2, 2], [21.2, 62.4, 2], [40.2, 69.9, 2], [43.2, 50.9, 3], [51.7, 48.9, 3], [75.4, 33.0, 1], [81.8, 32.0, 1], [426.7, 602.1, 4]], "BEB_cross_section_Å²": {"8 eV": 0.379, "10 eV": 1.16, "12 eV": 2.22, "15 eV": 3.48, "20 eV": 5.13, "30 eV": 7.29, "50 eV": 8.72, "70 eV": 8.95, "100 eV": 8.61, "200 eV": 6.84, "500 eV": 4.06, "1000 eV": 2.48}, "its_peak": {"eV": 68, "Å²": 8.95}, "BEB_rate_coefficient_for_Maxwellian_electrons_m³_per_s": {"kT = 2 eV": {"value": 1.3e-15, "with_the_methods'_highest_and_lowest_ionisation_energies": [9.5e-16, 1.3e-15]}, "kT = 3 eV": {"value": 6e-15, "with_the_methods'_highest_and_lowest_ionisation_energies": [4.9e-15, 6e-15]}, "kT = 5 eV": {"value": 2.4e-14, "with_the_methods'_highest_and_lowest_ionisation_energies": [2.1e-14, 2.4e-14]}, "kT = 10 eV": {"value": 8.6e-14, "with_the_methods'_highest_and_lowest_ionisation_energies": [8e-14, 8.6e-14]}}, "on_G₀W₀'s_levels": {"G₀W₀_levels_[binding_eV,kinetic_eV,electrons,make-up]": [[7.1, 9.4, 1, "97% Mo 5s"], [8.2, 50.2, 5, "100% Mo 4d"], [15.7, 55.2, 2, "63% N 2p, 31% N 2s"], [16.9, 46.6, 4, "97% N 2p"], [19.1, 64.0, 2, "56% N 2s, 44% N 2p"], [34.9, 71.1, 2, "68% N 2s, 29% N 2p"], [40.8, 50.6, 3, "100% Mo 4p", "DFT's"], [44.7, 49.6, 3, "100% Mo 4p", "DFT's"], [68.2, 33.1, 1, "100% Mo 4s", "DFT's"], [71.4, 32.8, 1, "100% Mo 4s", "DFT's"], [394.9, 601.3, 4, "100% N 1s", "DFT's"]], "BEB_cross_section_Å²": {"8 eV": 0.251, "10 eV": 1.49, "12 eV": 2.68, "15 eV": 4.08, "20 eV": 5.93, "30 eV": 8.27, "50 eV": 9.81, "70 eV": 10.0, "100 eV": 9.61, "200 eV": 7.6, "500 eV": 4.49, "1000 eV": 2.73}, "its_peak": {"eV": 66, "Å²": 10.0}, "BEB_rate_coefficient_for_Maxwellian_electrons_m³_per_s": {"kT = 2 eV": 1.5e-15, "kT = 3 eV": 6.9e-15, "kT = 5 eV": 2.8e-14, "kT = 10 eV": 9.8e-14}, "agreement": "Its first level, at 7.12 eV, is 4% above ωB97M-V's vertical ionisation energy. Its peak is 12% above that on Hartree–Fock's levels, and its rate at kT = 3 eV is 16% above theirs."}, "in_ωB97M-V": {"dipole_moment_D": 0.23, "mean_polarisability_Å³": 14.7}, "atoms_in_ωB97X-D3(BJ)_Å": "Mo 0.000 0.000 0.000; N -2.805 -2.641 -1.184; N -2.764 -3.661 -0.798", "run_times": ["ωB97X-D3(BJ) relaxations of a neutral species, with its vibrations, and its single points in four functionals and with spin–orbit coupling, and its ions at that structure, its Hartree–Fock orbitals and its dipole in small fields, in PySCF (3 atoms): 425 s on 4 vCPUs (Intel Xeon).", "ωB97X-D3(BJ) single points of a neutral and its cation, with the neutral's Hartree–Fock orbitals and G0W0 levels, in PySCF (3 atoms): 25 s on 4 vCPUs (Intel Xeon)."]}